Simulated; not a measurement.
{"formula": "Co5Si", "space_group": "P4/mmm", "property": "magnetic ground state among collinear orders", "method": {"name": "r²SCAN", "program": "dft", "known_error": "On metals of V to Ni other than oxides and halides in our tests, it told rightly whether a magnet has a net moment or is an antiferromagnet in 82 of 96, made strong magnets' net moments 14% too large on average, and gave moments to 13 of 22 that have no magnetic order. Its competing phases and elements may have used any of our builds. Put on one zero, their energies agreed within 0.13 meV per atom in nine of ten, but about one magnetic run in fifty ended in another state."}, "notes": ["The moments are spins alone, and a site's is that within a sphere whose radius is about 0.4 of its atom's shortest bond.", "A label such as Co1 counts that element's sites, in the structure's order.", "Moments that are too large can reverse the polarisation's sign, as they do in iron.", "r²SCAN puts the magnetic metals Cr, Fe and Co too low in energy beside many of their compounds, so one that has been made can seem unstable, most of all where that element is among its competing phases.", "In our tests r²SCAN made most magnetic metals' net moments too large, a few by over half. A weak moment can be several times too large, and even a large one may not be real."], "caution": "Some of these results are doubtful; see the notes after them.", "values": {"magnetic_order": "ferromagnetic", "kind_of_order_is_decided_in_this_method": true, "net_moment_μB_per_formula_unit": 7.65, "magnetisation_T": 1.39, "site_moments_μB": {"Co1": 1.95, "Co2": 1.1, "Co3": 2.04, "Si": -0.04}, "spin_polarisation_at_fermi_level_percent": -45, "list_of_orders": [{"order": "parallel spins", "energy_meV_per_magnetic_atom": 0}, {"order": "spins opposed in none of the Co1–Co3 pairs at 2.45 Å and all of the Co2–Co2 pairs at 2.75 Å", "energy_meV_per_magnetic_atom": 14.4}, {"order": "spins opposed in half of the Co1–Co3 pairs at 2.45 Å and all of the Co2–Co2 pairs at 2.75 Å", "energy_meV_per_magnetic_atom": 119}, {"order": "spins opposed in all of the Co1–Co3 pairs at 2.45 Å and none of the Co2–Co2 pairs at 2.75 Å", "energy_meV_per_magnetic_atom": 186}]}, "structure": {"cell": {"a": 2.654, "c": 9.108}, "sites": [["Co", "1a", 0, 0, 0], ["Co", "2g", 0, 0, 0.3491], ["Co", "2h", 0.5, 0.5, 0.173], ["Si", "1d", 0.5, 0.5, 0.5]], "relaxed_in": "r²SCAN", "starting_structure": "a calculated one from the Alexandria database"}, "ground_state": {"method": "r²SCAN", "program": "dft", "energy_above_hull_meV_per_atom": 58}, "notes_on_the_results": {"notes": ["By their coarse meshes of k-points, the list's energies can be several meV off.", "The polarisation is averaged over about 0.1 eV, and is negative since it favours the minority spin.", "This is the lowest state found from 27 collinear starts. The list's distances and energies, per Co, are from rougher runs with fewer k-points, on the structure relaxed from parallel spins. With the two compared states relaxed and with the full k-points, the best other state lies 12.1 meV per Co higher. The list leaves out further states, from +144 up."]}}